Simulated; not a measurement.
{"formula": "NaPdF3", "space_group": "P2_1/m", "property": "band gap", "method": {"name": "HSE06, without phonons or spin–orbit coupling, but for the values that name the coupling", "program": "dft", "known_error": "We have no test on such crystals, and in our tests on nine compounds of Pd, Pt or Ir without moments, none an oxide, fluoride or chloride, HSE06 missed the measured gap by 0.3 eV on average, either way."}, "notes": ["If this gap lies between the filled and the empty d levels of Pd, excitations within that shell can absorb light far below it.", "HSE06's band edges were sought on its k-mesh, at points where the ground state's bands lie at or near their edges, and where its own levels pointed to a narrower gap. So a place that symmetry doesn't fix is usually taken from those bands, and is only rough.", "Coordinates of k are in the reciprocal axes of the conventional cell."], "values": {"band_gap_eV": 2.83, "gap_type": "indirect", "valence_top_at": "zone-boundary point k = (0.5, 0, 0)", "conduction_bottom_at": "near k = (0.18, 0, −0.16)", "least_direct_gap_eV": 3.16, "least_direct_gap_at": "near k = (0.38, 0, −0.33)", "band_gap_with_spin_orbit_eV": 2.81}, "structure": {"cell": {"a": 3.588, "b": 6.426, "c": 6.214, "beta": 101.61}, "sites": [["Na", "2e", 0.2809, 0.25, 0.571], ["Pd", "2a", 0, 0, 0], ["F", "2e", 0.3219, 0.25, 0.9783], ["F", "4f", 0.1913, 0.5211, 0.3187]], "relaxed_in": "r²SCAN", "starting_structure": "a calculated one from the Alexandria database"}, "ground_state": {"method": "r²SCAN", "program": "dft", "energy_above_hull_meV_per_atom": 19, "band_gap_eV": 1.07, "magnetic_order": "none"}, "notes_on_the_results": {"notes": ["The gap with spin–orbit coupling is HSE06's, less the 0.02 eV that the coupling takes from the gap in r²SCAN on this structure."]}, "run_times": {"this_property": ["HSE06 single point with band energies (10 atoms, 126 k-points, bands at 8 k-points): 63 s on 16 vCPUs (Intel Xeon).", "r²SCAN+SOC single point with band energies (10 atoms, 60 k-points, with a search for the band edges over many further k-points): 11 s on 16 vCPUs (Intel Xeon).", "Together these used 20 vCPU-minutes.", "Of these, the runs added for a study of the band edges with spin–orbit coupling (methods run: r²SCAN+SOC) used 2.9 vCPU-minutes.", "A calculation may also rest on runs that weren't added for it."]}}